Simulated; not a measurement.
{"formula": "VMnRh2", "space_group": "P4/mmm", "property": "relaxed structure and formation energy", "method": {"name": "r²SCAN", "program": "dft", "known_error": "On magnetic metals in our tests, it missed measured formation enthalpies by 0.08 eV per atom and volumes by 2% on average. Its competing phases and elements may have used any of our builds. Put on one zero, their energies agreed within 0.13 meV per atom in nine of ten, but about one magnetic run in fifty ended in another state."}, "notes": ["A learned potential took the relaxation's first steps, and DFT finished it. No distortion of lower symmetry was looked for, except any that an order of spins or orbitals brings, so the crystal may be unstable against one.", "The hull is built from a list of measured and predicted phases of these elements, in the same method. Most of those were relaxed by a learned potential and then loosely by DFT, which in a few left the potential's cell as it was.", "In our tests the cohesive energies of 22 transition metals missed by 0.4 eV per atom on average, and a compound carries its elements' errors in proportion.", "The states at the Fermi level are averaged over about 0.1 eV.", "The formation energy is relative to bcc V, antiferromagnetic δ-Mn (lower in r²SCAN than its usual form) and fcc Rh.", "Our list of phases has no other structure of this formula, so none was compared.", "r²SCAN can give a metal moments that are too large, or that the real one lacks, and can choose the wrong order."], "structure": {"cell": {"a": 3.91, "c": 3.568}, "sites": [["V", "1a", 0, 0, 0], ["Mn", "1c", 0.5, 0.5, 0], ["Rh", "2e", 0, 0.5, 0.5]], "relaxed_in": "r²SCAN", "before_relaxation": {"source": "a calculated one from the Open Quantum Materials Database", "space_group": "P4/mmm", "cell": {"a": 3.834, "c": 3.636}, "sites": [["V", "1a", 0, 0, 0], ["Mn", "1c", 0.5, 0.5, 0], ["Rh", "2e", 0, 0.5, 0.5]]}}, "values": {"formation_energy_eV_per_atom": -0.405, "energy_above_hull_meV_per_atom": 60, "cohesive_energy_eV_per_atom": 5.1, "band_gap_eV": 0.0, "states_at_fermi_level_per_eV_per_atom": 1.09, "unenhanced_sommerfeld_coefficient_mJ_per_K2_per_mol_of_atoms": 2.58, "density_g_per_cm3": 9.49, "volume_Å3_per_atom": 13.64, "magnetic_order": "ferrimagnetic", "kind_of_order_is_decided_in_this_method": true, "net_moment_μB_per_formula_unit": 2.57, "dimensions_of_bonding": 3, "is_polar": false, "nearest_neighbours_Å": {"Mn–Rh": 2.65, "V–Rh": 2.65}, "neighbours": {"V": "8 Rh at 2.65 Å and 4 Mn at 2.76 Å [cuboctahedron]", "Mn": "8 Rh at 2.65 Å and 4 V at 2.76 Å [cuboctahedron]", "Rh": "4 V at 2.65 Å, 4 Mn at 2.65 Å and 4 Rh at 2.76 Å [cuboctahedron]"}, "shortest_distances_of_other_pairs_Å": {"V–V": 3.57, "Mn–Mn": 3.57}, "lowest_mixture_of_other_formulas": [{"formula": "VMn3Rh4", "space_group": "Cmcm", "share_of_atoms": 0.667, "formation_energy_eV_per_atom": -0.476, "structure_is_from": "our own calculations"}, {"formula": "VRh", "space_group": "Cmmm", "share_of_atoms": 0.333, "formation_energy_eV_per_atom": -0.442, "structure_is_from": "the Materials Project"}], "energy_above_that_mixture_meV_per_atom": 60}, "run_times": {"relaxation_and_ground_state": ["The learned potential PET-OMat, first guess at the structure, which DFT may not use (4 atoms): 8 s on 4 vCPUs (AMD EPYC).", "r²SCAN single point (4 atoms, 180 k-points, spin-polarised): 10 s on 4 vCPUs (AMD EPYC).", "r²SCAN relaxation (4 atoms, 686 k-points, spin-polarised, 6 steps): 14 s on 4 vCPUs (AMD EPYC).", "r²SCAN relaxation, 2 runs (spin-polarised): 16 s (8 atoms, 7×7×7 k-mesh, 6 steps) and 19 s (4 atoms, 3,744 k-points, 4 steps) on 16 vCPUs (AMD EPYC).", "r²SCAN single point, 11 runs (spin-polarised, light settings): from 9 s (4 atoms, 784 k-points) to 48 s (16 atoms, 200 k-points) on 4 vCPUs (AMD EPYC), summing to 3.4 min.", "r²SCAN single point (8 atoms, 10×10×10 k-mesh, spin-polarised): 16 s on 16 vCPUs (AMD EPYC).", "r²SCAN single point with band energies (4 atoms, 3,744 k-points, bands at 354 k-points, spin-polarised): 7 s on 16 vCPUs (AMD EPYC).", "Together these used 31 vCPU-minutes."]}}